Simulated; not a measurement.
{"formula": "CaCoRhAs2", "space_group": "I-4m2", "property": "electric field gradients and quadrupole couplings", "method": {"name": "r²SCAN", "program": "dft", "known_error": "In our tests on 74 crystals, none a known magnet or with a U, 83 quadrupole couplings lay typically 10% from the measured ones, but small ones can be far off, and in four salts with nearly degenerate d orbitals Fe's Mössbauer splittings were mostly 1.6 to 3 times too large."}, "notes": ["The gradients are for atoms at rest. Vzz is the tensor's principal value of largest size. A coupling is the size of eQVzz/h, for the isotope's tabulated quadrupole moment Q (Stone, IAEA, INDC(NDS)-0833, 2021).", "The gradients are those of the magnetic state, whose order, uneven filling of the orbitals or slight distortion can give a site a gradient or an asymmetry that the structure's symmetry forbids. Where it makes a site's atoms differ, the largest is given. An NQR line leaves out the hyperfine field of that order, which would split it.", "The remaining notes are on the crystal's structure and ground state.", "r²SCAN puts the magnetic metals Cr, Fe and Co too low in energy beside many of their compounds, so one that has been made can seem unstable, most of all where that element is among its competing phases.", "r²SCAN can give a metal moments that are too large, or that the real one lacks, and can choose the wrong order."], "caution": "Some of these results are doubtful; see the notes after them.", "values": {"sites": {"Ca": {"Vzz_1e21_V_per_m2": -0.87, "asymmetry": 0.09, "isotope": "43Ca", "quadrupole_coupling_size_MHz": 0.858, "highest_NQR_line_MHz": 0.184}, "Co": {"Vzz_1e21_V_per_m2": -0.39, "asymmetry": 0.06, "isotope": "59Co", "quadrupole_coupling_size_MHz": 3.97, "highest_NQR_line_MHz": 0.851}, "Rh": {"Vzz_1e21_V_per_m2": 0.33, "asymmetry": 0.3}, "As": {"Vzz_1e21_V_per_m2": 12.1, "asymmetry": 0.12, "Vzz_axis": "along c (towards a neighbouring As)", "isotope": "75As", "quadrupole_coupling_size_MHz": 90.8, "highest_NQR_line_MHz": 45.5}}}, "structure": {"cell": {"a": 4.095, "c": 10.368}, "sites": [["Ca", "2a", 0, 0, 0], ["Co", "2c", 0, 0.5, 0.25], ["Rh", "2d", 0, 0.5, 0.75], ["As", "4e", 0, 0, 0.371]], "relaxed_in": "r²SCAN", "starting_structure": "a calculated one from the Alexandria database"}, "ground_state": {"method": "r²SCAN", "program": "dft", "energy_above_hull_meV_per_atom": 37, "magnetic_order": "antiferromagnetic"}, "notes_on_the_results": {"notes": ["By Löwdin's projections, As's p orbital along the axis of Vzz holds 1.10 electrons, and the two across it 1.31 each on average. These counts move charge from anions to cations, so they compare only between sites with like neighbours, and to about 0.03 electron. In our tests such counts followed large changes of a gradient, but not always those of about 10%.", "At Ca, Co and Rh, a coarser mesh of k-points may change the gradient by up to a quarter, or by 0.04 × 10²¹ V/m² where it is small.", "The remaining notes are on the crystal's structure and ground state.", "Against the structure on which the magnetic orders were first compared, the lowest one's relaxation strains the crystal by up to 1.6%."]}, "run_times": {"this_property": ["r²SCAN single point with electric field gradients, 2 runs (10 atoms, spin-polarised): 97 s (1,152 k-points) and 2.9 min (2,352 k-points) on 16 vCPUs (AMD EPYC).", "r²SCAN single point (10 atoms, 576 k-points, spin-polarised): 76 s on 16 vCPUs (AMD EPYC).", "Together these used 92 vCPU-minutes."]}}